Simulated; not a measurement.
{"formula": "SrMgNiH4", "space_group": "P2_13", "property": "electric field gradients and quadrupole couplings", "method": {"name": "r²SCAN", "program": "our DFT code", "known_error": "In our tests on 74 crystals, 83 quadrupole couplings of various elements lay typically 10% from the measured ones, and within 25% four times in five, though small ones can be far off."}, "notes": ["The gradients are for atoms at rest. Vzz is the tensor's principal value of largest size. A coupling is the size of eQVzz/h, for the isotope's tabulated quadrupole moment Q (Stone, IAEA, INDC(NDS)-0833, 2021). A site's number counts its element's sites in the structure's order.", "The gradient at Ni is less sure than the known error says. In our repeats of gradients over 0.3 × 10²¹ V/m² that passed our other checks, our DFT code's and VASP's sizes differed by over a quarter at 17 of 48 sites of Ni and 12 of 44 of Ir, against 4% of all others.", "Our tests had no ²H.", "The remaining notes are on the crystal's structure and ground state.", "The gap in r²SCAN is typically 20 to 30% too narrow, by our tests."], "values": {"sites": {"Sr": {"Vzz_1e21_V_per_m2": 6.99, "asymmetry": 0.0, "isotope": "87Sr", "quadrupole_coupling_size_MHz": 51.6, "highest_NQR_line_MHz": 8.59}, "Mg": {"Vzz_1e21_V_per_m2": 2.66, "asymmetry": 0.0, "Vzz_axis": "along ⟨111⟩", "isotope": "25Mg", "quadrupole_coupling_size_MHz": 12.8, "highest_NQR_line_MHz": 3.83}, "Ni": {"Vzz_1e21_V_per_m2": -4.13, "asymmetry": 0.0, "isotope": "61Ni", "quadrupole_coupling_size_MHz": 16.2, "highest_NQR_line_MHz": 8.1}, "H1": {"Vzz_1e21_V_per_m2": 0.68, "asymmetry": 0.0, "isotope": "2H", "quadrupole_coupling_size_MHz": 0.047, "highest_NQR_line_MHz": 0.035}, "H2": {"Vzz_1e21_V_per_m2": 0.74, "asymmetry": 0.48, "isotope": "2H", "quadrupole_coupling_size_MHz": 0.051, "highest_NQR_line_MHz": 0.044}}}, "structure": {"cell": {"a": 6.873}, "sites": [["Sr", "4a", 0.337, 0.337, 0.337], ["Mg", "4a", 0.652, 0.652, 0.652], ["Ni", "4a", 0.0612, 0.0612, 0.0612], ["H", "4a", 0.9279, 0.9279, 0.9279], ["H", "12b", 0.0398, 0.5816, 0.2337]], "relaxed_in": "r²SCAN", "starting_structure": "a measured one, of the deuterated compound, from the Crystallography Open Database"}, "ground_state": {"method": "r²SCAN", "program": "our DFT code", "energy_above_hull_meV_per_atom": 0, "magnetic_order": "none"}, "notes_on_the_results": {"notes": ["Among the atoms of Mg, Vzz lies along 4 different directions."]}, "run_times": {"this_property": ["Our DFT code, r²SCAN single point with electric field gradients (28 atoms, 128 k-points): 20 s on 4 vCPUs (AMD EPYC)."]}}